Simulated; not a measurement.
{"formula": "InAlS2", "space_group": "C2/c", "property": "electronic permittivity and Born charges", "method": {"name": "HSE06 perturbation theory, with the ions held, on the structure from r²SCAN+rVV10", "program": "dft", "known_error": "In our tests of HSE06 on 19 crystals without moments, the electronic permittivity was typically 2% from the measured one, and at worst 35% too low."}, "notes": ["The indices and the reflectance, at normal incidence, hold well below the gap and above the vibrations, and the polarisability is by Clausius and Mossotti's relation. A single permittivity is a mean over directions, and the single index and the reflectance follow from the mean electronic permittivity. The principal indices are listed lowest first, and the birefringence is their spread.", "Tensors have x along a and y in the plane of a and b, and a Born tensor is that of the atom at its site's listed position, with a row for each direction of the field.", "The structure's stability wasn't tested in HSE06."], "caution": "Some of these results are doubtful; see the notes after them.", "structure": {"cell": {"a": 9.876, "b": 8.133, "c": 5.87, "beta": 126.24}, "sites": [["In", "4e", 0, 0.0687, 0.25], ["Al", "4e", 0, 0.5109, 0.25], ["S", "8f", 0.1513, 0.3492, 0.64]], "relaxed_in": "r²SCAN+rVV10", "starting_structure": "a calculated one from the Alexandria database"}, "values": {"electronic_permittivity": 8.36, "refractive_index": 2.89, "principal_refractive_indices": [2.484, 2.553, 3.521], "birefringence": 1.037, "reflectance_below_the_gap": 0.236, "electronic_polarisability_Å3_per_formula_unit": 16.1, "electronic_permittivity_tensor": [[8.46, 0, -3.0], [0, 6.52, 0], [-3.0, 0, 10.1]], "born_charges_e": [{"site": "In", "mean": 2.42, "tensor": [[2.27, 0, -0.13], [0, 2.56, 0], [0.19, 0, 2.43]]}, {"site": "Al", "mean": 2.38, "tensor": [[2.81, 0, -0.48], [0, 2.05, 0], [-1.32, 0, 2.28]]}, {"site": "S", "mean": -2.4, "tensor": [[-2.54, 0.71, 0.3], [0.34, -2.3, -0.22], [0.57, -0.78, -2.35]]}]}, "ground_state": {"method": "r²SCAN+rVV10", "program": "dft", "energy_above_hull_meV_per_atom": 62, "magnetic_order": "none"}, "notes_on_the_results": {"notes": ["The DFT code puts the error of ε∞ from its k-points at 0.18, or 2.2% of its mean, which is within the 5% that we allow.", "Where the gap without exact exchange is narrow or closed, as it is here, HSE06's electronic permittivity can be far off.", "The remaining notes are on the crystal's structure and ground state.", "The crystal's relaxation began in space group P-1 with 8 atoms in the primitive cell, and ended within 0.03 Å of the higher symmetry of space group C2/c.", "The crystal lies 62 meV per atom above another structure of this formula, one from OQMD in space group I4/mcm.", "At its size, the gap in r²SCAN+rVV10 is typically 20 to 40% too narrow, by our tests, and can be under half the real one."]}, "run_times": {"this_property": ["HSE06 single point (8 atoms, 4×4×4 k-mesh): 27 s on 16 vCPUs (Intel Xeon).", "HSE06 DFPT permittivity and Born charges with their ground state (8 atoms, 4×4×4 k-mesh, 1,400-point k-mesh for the field's response in a reduced basis, 2×2×2 k-mesh for the exact exchange in that response): 15 min on 32 vCPUs (Intel Xeon).", "Together these used 8.0 vCPU-hours."]}}